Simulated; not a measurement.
{"formula": "V3CAs", "space_group": "Cmcm", "property": "orbital make-up of the electronic states", "method": {"name": "r²SCAN, with Löwdin's projections of the states", "program": "our DFT code", "known_error": "In our tests on 61 crystals, our DFT code and VASP agreed within 0.05 eV on a centre and 1 point on a share nine times in ten, but another choice of orbitals often changes a share by 10 to 60% of itself, and typically moves a centre by 0.1 eV, or by 0.3 for an early metal's d and 0.7 for a metal's p."}, "notes": ["Our DFT code projects the states on free atoms' orbitals, made orthogonal by Löwdin's method, and our own script averages over energy, so counts and shares are approximate.", "A shell's centre is the mean energy of the middle 80% of its filled states, over all its element's atoms, and its marks are the means around their 10% and 90% points. Its count includes its share of the bonds, so a formally empty shell has one too.", "Energies are from the Fermi level, and states are counted down to −17 eV. A shell may have gaps between its marks, so its centre is a mean and needn't be a level. Weight in a distant band can pull a mark far out, and the centre too.", "Densities of states are of both spins, and are converged to about 5%, except beside narrow peaks and in dips. Those at the Fermi level are averaged over about 0.1 eV, so beside a steep edge they take in its tail.", "The rest of the states lies in shells that aren't named, such as most elements' outer s, or in no orbital, as between the atoms. Most metals' empty p shells aren't projected on, so their neighbours' counts and shares take in part of that weight."], "structure": {"cell": {"a": 3.131, "b": 10.025, "c": 7.634}, "sites": [["V", "4c", 0, 0.0453, 0.25], ["V", "8f", 0, 0.3732, 0.052], ["C", "4a", 0, 0, 0], ["As", "4c", 0, 0.7418, 0.25]], "relaxed_in": "r²SCAN", "starting_structure": "a measured one from the Crystallography Open Database"}, "values": {"filled_shells": {"V 3d": {"electrons_per_atom": 4.0, "centre_eV": -2.55, "lower_mark_eV": -6.4, "upper_mark_eV": -0.4}, "C 2p": {"electrons_per_atom": 3.3, "centre_eV": -4.65, "lower_mark_eV": -6.4, "upper_mark_eV": -3.2}, "As 4s": {"electrons_per_atom": 1.5, "centre_eV": -12.61, "lower_mark_eV": -13.7, "upper_mark_eV": -9.7}, "As 4p": {"electrons_per_atom": 3.8, "centre_eV": -4.89, "lower_mark_eV": -6.8, "upper_mark_eV": -2.6}}, "states_at_the_fermi_level_per_eV_per_atom": 0.66, "mean_states_per_eV_per_atom_in_ranges_from_the_fermi_level": {"−1.5 to 0 eV": 0.56, "−0.3 to 0 eV": 0.61, "0 to 0.3 eV": 0.85, "0 to 1.5 eV": 1.09}, "shares_at_the_fermi_level_percent": {"V 3d": 89, "As 4p": 4, "C 2p": 2, "As 4s": 1, "the rest": 3}, "states_at_the_fermi_level_per_eV_per_atom_of_its_element": {"V 3d": 0.98, "C 2p": 0.076, "As 4s": 0.019, "As 4p": 0.14}}, "ground_state": {"method": "r²SCAN", "program": "our DFT code", "energy_above_hull_meV_per_atom": 23, "magnetic_order": "none"}, "notes_on_the_results": {"notes": ["Within 1.5 eV of the Fermi level the density of states, per eV and atom and averaged over about 0.1 eV, is highest (1.29) at the upper end of that range. Within 1.5 eV of the Fermi level it is lowest (0.43) at −0.80 eV."]}, "run_times": {"this_property": ["Our DFT code, r²SCAN single point with density of states (10 atoms, 720 k-points, 4,356-point k-mesh for the density of states): 31 s on 16 vCPUs (AMD EPYC)."]}}